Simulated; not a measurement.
{"formula": "C5H5N5", "space_group": "P2_1/c", "property": "orbital make-up of the electronic states", "method": {"name": "r²SCAN+rVV10, with Löwdin's projections of the states", "program": "our DFT code", "known_error": "In our tests on 61 crystals, our DFT code and VASP agreed within 0.05 eV on a centre and 1 point on a share nine times in ten, but another choice of orbitals often changes a share by 10 to 60% of itself, and typically moves a centre by 0.1 eV, or by 0.3 for an early metal's d and 0.7 for a metal's p."}, "notes": ["Our DFT code projects the states on free atoms' orbitals, made orthogonal by Löwdin's method, and our own script averages over energy, so counts and shares are approximate.", "A shell's centre is the mean energy of the middle 80% of its filled states, over all its element's atoms, and its marks are the means around their 10% and 90% points. Its count includes its share of the bonds, so a formally empty shell has one too.", "Energies are from the valence-band top, and states are counted down to −12 eV. A shell may have gaps between its marks, so its centre is a mean and needn't be a level. Weight in a distant band can pull a mark far out, and the centre too.", "The shares of the highest filled and the lowest empty state are means over any states that are degenerate with them. Those within 0.3 eV can differ, since a flatter band nearby can outweigh that state.", "The rest of the states lies in shells that aren't named, such as most elements' outer s, or in no orbital, as between the atoms.", "The remaining notes are on the crystal's structure and ground state.", "In a crystal of molecules, the gap in r²SCAN+rVV10 was typically 35 to 45% narrower than by G₀W₀ in our tests."], "caution": "Some of these results are doubtful; see the notes after them.", "values": {"filled_shells": {"C 2p": {"electrons_per_atom": 2.7, "centre_eV": -5.24, "lower_mark_eV": -10.1, "upper_mark_eV": -0.6}, "H 1s": {"electrons_per_atom": 0.7, "centre_eV": -6.89, "lower_mark_eV": -10.1, "upper_mark_eV": -4.7}, "N 2p": {"electrons_per_atom": 3.3, "centre_eV": -4.62, "lower_mark_eV": -10.8, "upper_mark_eV": -1.1}}, "shares_within_0.3_eV_of_the_valence_band_top_percent": {"C 2p": 87, "N 2p": 11, "the rest": 1}, "shares_within_0.3_eV_of_the_conduction_band_bottom_percent": {"C 2p": 62, "N 2p": 30, "H 1s": 1, "the rest": 7}, "shares_of_the_highest_filled_state_percent": {"C 2p": 85, "N 2p": 13, "the rest": 2}, "shares_of_the_lowest_empty_state_percent": {"C 2p": 63, "N 2p": 28, "H 1s": 1, "the rest": 8}}, "structure": {"cell": {"a": 10.32, "b": 7.494, "c": 7.314, "beta": 98.3}, "sites": [["C", "4e", 0.074, 0.0741, 0.3451], ["C", "4e", 0.2469, 0.1933, 0.5065], ["C", "4e", 0.2443, 0.7205, 0.4108], ["C", "4e", 0.3502, 0.6285, 0.3674], ["C", "4e", 0.3951, 0.5954, 0.8259], ["H", "4e", 0.0143, -0.0223, 0.2613], ["H", "4e", 0.1552, 0.6833, 0.462], ["H", "4e", 0.347, 0.2099, 0.5738], ["H", "4e", 0.3658, 0.0138, 0.8735], ["H", "4e", 0.4387, 0.0301, 0.2934], ["N", "4e", 0.042, 0.2332, 0.3966], ["N", "4e", 0.1522, 0.19, -0.0037], ["N", "4e", 0.2016, 0.0424, 0.4137], ["N", "4e", 0.2754, 0.6037, 0.8833], ["N", "4e", 0.443, 0.743, 0.3165]], "relaxed_in": "r²SCAN+rVV10", "starting_structure": "a measured one from the Crystallography Open Database"}, "ground_state": {"method": "r²SCAN+rVV10", "program": "our DFT code", "energy_above_hull_meV_per_atom": 347, "magnetic_order": "none"}, "notes_on_the_results": {"notes": ["What a shell has below the lowest energy that is counted, as in the 2s bands of N, O and F, is left out, so its count can be short. That limit may run through a band here, so the marks and centres of C 2p, H 1s and N 2p may depend on it.", "The remaining notes are on the crystal's structure and ground state.", "The crystal's relaxation moved far from the starting structure.", "Its volume ends 10% smaller and its cell's c ends 18% shorter than in the measured structure from which it began. The calculation leaves out thermal and zero-point expansion.", "Another structure of this formula, a measured one (COD 7017744) in space group P2_1/c too, made of separate C₅H₅N₅ molecules whose atoms are bonded differently, lies 168 meV per atom below the crystal."]}, "run_times": {"this_property": ["Our DFT code, r²SCAN+rVV10 single point with density of states (60 atoms, 48 k-points, 384-point k-mesh for the density of states): 2.3 min on 16 vCPUs (Intel Xeon)."]}}